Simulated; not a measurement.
{"formula": "MgTaCoIr", "space_group": "F-43m", "property": "plasma frequency and Fermi velocity", "method": {"name": "r²SCAN", "program": "The DFT code and BoltzTraP2 26.3.1", "known_error": "In our tests on 28 metals, its plasma frequencies missed the measured ones by 13% in the median and were mostly too high, most of all in the magnets Fe and FeSn, at 1.7 and 2.6 times the measured."}, "notes": ["BoltzTraP2 interpolated the bands from 168 irreducible k-points. The sums over the Fermi surface are at 300 K, without spin–orbit coupling, averaged over magnetic domains. The plasma frequency is Drude's, unscreened. All electrons are taken to have one mean free path λ, which isn't calculated. Correlations that make electrons heavier are left out.", "These are the figures of the magnetic order that is given, and can change much with that order.", "The remaining notes are on the crystal's structure and ground state.", "r²SCAN can give a metal moments that are too large, or that the real one lacks, and can choose the wrong order."], "structure": {"cell": {"a": 6.178}, "sites": [["Mg", "4a", 0, 0, 0], ["Ta", "4b", 0.5, 0.5, 0.5], ["Co", "4c", 0.25, 0.25, 0.25], ["Ir", "4d", 0.75, 0.75, 0.75]], "relaxed_in": "r²SCAN", "starting_structure": "a calculated one from the Alexandria database"}, "values": {"plasma_frequency_eV": 2.95, "rms_fermi_velocity_1e5_m_per_s": 3.86, "resistivity_times_mean_free_path_1e-16_ohm_m2": 23.4}, "ground_state": {"method": "r²SCAN", "program": "dft", "energy_above_hull_meV_per_atom": 0, "magnetic_order": "antiferromagnetic"}, "notes_on_the_results": {"notes": ["On their own k-mesh, these sums have 0.33 states per eV and atom at the Fermi level."]}, "run_times": {"this_property": ["r²SCAN single point with band energies, 3 runs (8 atoms, 2,048 k-points, spin-polarised): from 24 s (bands at 75 k-points) to 50 s (bands at 320 k-points) on 16 vCPUs (AMD EPYC), summing to 1.7 min.", "BoltzTraP2, band interpolation and Boltzmann transport, 2 runs (8 atoms, 8 bands): 4 s (75 irreducible k-points) and 4 s (168 irreducible k-points) on 4 vCPUs (AMD EPYC).", "Together these used 28 vCPU-minutes."]}}